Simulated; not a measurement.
{"formula": "AgZn2AlSe4", "space_group": "I-42m", "property": "orbital make-up of the electronic states", "method": {"name": "r²SCAN, with Löwdin's projections of the states", "program": "our DFT code", "known_error": "In our tests on 61 crystals, our DFT code and VASP agreed within 0.05 eV on a centre and 1 point on a share nine times in ten, but another choice of orbitals often changes a share by 10 to 60% of itself, and typically moves a centre by 0.1 eV, or by 0.3 for an early metal's d and 0.7 for a metal's p."}, "notes": ["Our DFT code projects the states on free atoms' orbitals, made orthogonal by Löwdin's method, and our own script averages over energy, so counts and shares are approximate.", "A shell's centre is the mean energy of the middle 80% of its filled states, over all its element's atoms, and its marks are the means around their 10% and 90% points. Its count includes its share of the bonds, so a formally empty shell has one too.", "In our tests against measurement (in arXiv:1505.05245 and arXiv:2007.11150), r²SCAN put the d states of Zn and Cd 1.6 to 3.2 eV too high.", "Energies are from the valence-band top, and states are counted down to −12 eV, or −17 for Zn 3d, Al 3p and Se 4p. A shell may have gaps between its marks, so its centre is a mean and needn't be a level. Weight in a distant band can pull a mark far out, and the centre too.", "The shares of the highest filled and the lowest empty state are means over any states that are degenerate with them. Those within 0.3 eV can differ, since a flatter band nearby can outweigh that state.", "These states are calculated without spin–orbit coupling, which would split Se 4p.", "The remaining notes are on the crystal's structure and ground state.", "r²SCAN puts Cu's and Ag's filled d levels too high, so such a compound's gap is typically 0.6 to 1.1 eV too narrow, and can close."], "caution": "Some of these results are doubtful; see the notes after them.", "values": {"filled_shells": {"Ag 4d": {"electrons_per_atom": 9.9, "centre_eV": -2.85, "lower_mark_eV": -3.9, "upper_mark_eV": -0.9}, "Zn 3d": {"electrons_per_atom": 10.0, "centre_eV": -6.6, "lower_mark_eV": -6.8, "upper_mark_eV": -6.2}, "Al 3p": {"electrons_per_atom": 1.7, "centre_eV": null, "lower_mark_eV": null, "upper_mark_eV": -1.8}, "Se 4p": {"electrons_per_atom": 5.0, "centre_eV": -2.68, "lower_mark_eV": -5.3, "upper_mark_eV": -0.6}}, "shares_within_0.3_eV_of_the_valence_band_top_percent": {"Se 4p": 75, "Ag 4d": 19, "Zn 3d": 2, "the rest": 3}, "shares_within_0.3_eV_of_the_conduction_band_bottom_percent": {"Se 4p": 8, "the rest": 91}, "shares_of_the_highest_filled_state_percent": {"Se 4p": 79, "Ag 4d": 16, "Zn 3d": 3, "the rest": 2}, "shares_of_the_lowest_empty_state_percent": {"Se 4p": 2, "the rest": 98}}, "structure": {"cell": {"a": 5.814, "c": 11.204}, "sites": [["Ag", "2a", 0, 0, 0], ["Zn", "4d", 0, 0.5, 0.25], ["Al", "2b", 0, 0, 0.5], ["Se", "8i", 0.2328, 0.2328, 0.3714]], "relaxed_in": "r²SCAN", "starting_structure": "a calculated one, made by putting other elements into a structure from the Materials Project or the Crystallography Open Database and relaxing it with the learned potential PET-OMat"}, "ground_state": {"method": "r²SCAN", "program": "our DFT code", "energy_above_hull_meV_per_atom": 10, "magnetic_order": "none"}, "notes_on_the_results": {"notes": ["Part of Al 3p lies far down, among the s bands, which pull its lower mark down to −13.0 eV, and can pull its centre too, which comes out at −6.34 eV, so neither is given as a value.", "The rest of the states lies in shells that aren't named, such as most elements' outer s, or in no orbital, as between the atoms. At the conduction-band bottom it is so large that the named shells are a poor description. Most metals' empty p shells aren't projected on, so their neighbours' counts and shares take in part of that weight."]}, "run_times": {"this_property": ["Our DFT code, r²SCAN single point with density of states (8 atoms, 5×5×5 k-mesh, 11×11×11 k-mesh for the density of states): 27 s on 16 vCPUs (AMD EPYC)."]}}